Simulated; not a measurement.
{"formula": "Cs4PrAc3O8", "space_group": "R-3m", "property": "effective masses", "method": {"name": "r²SCAN without spin–orbit coupling or phonons, as the bare bands' conductivity masses, averaged over each edge's carriers at 300 K", "program": "Our DFT code and BoltzTraP2 26.3.1", "known_error": "We have no test with 4f electrons in the core, and in our tests against HSE06 with spin–orbit coupling, r²SCAN's mean masses were 8% off for the electrons of 12 semiconductors and 13% off for the holes of nine, which were mostly too light."}, "notes": ["A carrier's mass is the harmonic mean over directions.", "The distance to the next band is the least at one k-point, among the states within 0.1 eV of the edge.", "Spin–orbit coupling on its heavy atoms can change the masses markedly.", "Real 4f levels, which are left out, can lie within the gap, and then take the place of a band edge.", "The calculated cell is nearly 4 copies of a smaller one. That folds the bands, so the next band can be the same one, brought from another wavevector.", "The remaining notes are on the crystal's structure and ground state.", "Pr is calculated as trivalent, with its 4f electrons held in the core, so their moment and levels are left out. Its PAW file is pslibrary's, regenerated with an added f projector that was set by agreement with VASP.", "Pr's filled 4f level can really lie above the anions' bands, and narrow the gap greatly.", "The gap in r²SCAN is usually too narrow, unless a real 4f level lies inside it.", "With spin–orbit coupling a gap in r²SCAN is usually too narrow, so it needn't be nearer the real one than the gap without.", "The ground state's values with spin–orbit coupling are our DFT code's without it, plus the changes that VASP finds in r²SCAN, since our DFT code can't add it with our PAW files that hold 4f electrons in the core."], "caution": "The crystal's structure or ground state is in some doubt; see the notes after the results.", "structure": {"cell": {"a": 7.711, "c": 20.838}, "sites": [["Cs", "3a", 0, 0, 0], ["Cs", "9e", 0.5, 0, 0], ["Pr", "3b", 0, 0, 0.5], ["Ac", "9d", 0.5, 0, 0.5], ["O", "6c", 0, 0, 0.2251], ["O", "18h", 0.1624, 0.8376, 0.558]], "relaxed_in": "r²SCAN", "starting_structure": "a calculated one from the Alexandria database"}, "values": {"electron_mass_mₑ": 0.58, "electron_masses_by_direction_mₑ": {"in the ab plane": 0.53, "along c": 0.7}, "electron_density_of_states_mass_mₑ": 0.93, "effective_density_of_conduction_states_at_300_K_per_cm3": 2.3e+19, "distance_to_the_next_conduction_band_eV": 0.0, "hole_mass_mₑ": 1.4, "hole_masses_by_direction_mₑ": {"in the ab plane": 1.3, "along c": 2.0}, "hole_density_of_states_mass_mₑ": 2.4, "effective_density_of_valence_states_at_300_K_per_cm3": 9.2e+19, "distance_to_the_next_valence_band_eV": 0.0}, "ground_state": {"method": "r²SCAN", "program": "our DFT code", "energy_above_hull_meV_per_atom": 8, "magnetic_order_without_4f_moments": "none"}, "notes_on_the_results": {"notes": ["Two bands meet at the conduction bottom, to within 5 meV.", "Two bands meet at the valence top, to within 5 meV.", "The remaining notes are on the crystal's structure and ground state.", "The ground state's band edges weren't searched for again with spin–orbit coupling, so its gap with that may be too wide."]}, "run_times": {"this_property": ["Our DFT code, r²SCAN single point with band energies (16 atoms, 3×3×3 k-mesh, bands at 24 k-points): 46 s on 4 vCPUs (Intel Xeon).", "Our DFT code, r²SCAN single point with band energies, 4 runs (16 atoms, 3×3×3 k-mesh): from 9 s (bands at 96 k-points) to 21 s (bands at 320 k-points) on 16 vCPUs, summing to 66 s.", "BoltzTraP2, band interpolation and Boltzmann transport (16 atoms, 12 bands, 220 irreducible k-points): 5 s on 4 vCPUs (AMD EPYC).", "Together these used 21 vCPU-minutes."]}}